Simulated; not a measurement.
{"formula": "BaAg2RuBr8", "space_group": "P-1", "property": "effective masses", "method": {"name": "r²SCAN+rVV10 without spin–orbit coupling or phonons, as the bare bands' conductivity masses, averaged over each edge's carriers at 300 K", "program": "The DFT code and BoltzTraP2 26.3.1"}, "notes": ["The layers lie in the bc plane.", "A carrier's mass is the harmonic mean over directions.", "The distance to the next band is the least at one k-point, among the states within 0.1 eV of the edge.", "The moments are held in their order, which a real crystal may have lost at 300 K. Another order, even of nearly the same energy, can halve or double a heavy mass.", "The remaining notes are on the crystal's structure and ground state.", "Without a U, the gap in r²SCAN+rVV10 of a compound with moments on an open d shell can be several times too narrow.", "r²SCAN+rVV10 can choose the wrong magnetic order, or give one to a crystal that really has none."], "caution": "Some of these results are doubtful; see the notes after them.", "values": {"electron_mass_mₑ": 8.7, "electron_masses_by_direction_mₑ": {"at 3° from [110]": 4.5, "at 2° from [1−10]": 14, "normal to the ab plane": 19}, "electron_mass_within_layers_mₑ": 12, "electron_density_of_states_mass_mₑ": 8.0, "effective_density_of_conduction_states_at_300_K_per_cm3": 5.7e+20, "distance_to_the_next_conduction_band_of_its_spin_eV": 0.0, "hole_mass_mₑ": 2.8, "hole_masses_by_direction_mₑ": {"at 6° from [111]": 2.0, "at 6° from [1−10]": 2.3, "at 5° from [11−1]": 7.3}, "hole_mass_within_layers_mₑ": 2.9, "hole_density_of_states_mass_mₑ": 3.9, "effective_density_of_valence_states_at_300_K_per_cm3": 1.9e+20, "distance_to_the_next_valence_band_of_its_spin_eV": 0.01}, "structure": {"cell": {"a": 6.189, "b": 6.655, "c": 8.868, "alpha": 90.14, "beta": 90.72, "gamma": 110.45}, "sites": [["Ag", "2i", 0.0106, 0.5099, 0.234], ["Ba", "1a", 0, 0, 0], ["Ru", "1b", 0, 0, 0.5], ["Br", "2i", 0.2264, 0.7637, 0.4972], ["Br", "2i", 0.2588, 0.2351, 0.306], ["Br", "2i", 0.2637, 0.2313, 0.6994], ["Br", "2i", 0.3031, 0.6928, 0.9937]], "relaxed_in": "r²SCAN+rVV10", "starting_structure": "a calculated one from the Alexandria database"}, "ground_state": {"method": "r²SCAN+rVV10", "program": "dft", "energy_above_hull_meV_per_atom": 43, "magnetic_order": "antiferromagnetic"}, "notes_on_the_results": {"notes": ["The gap of these bands, 0.29 eV, is well under HSE06's, 1.01, so their edges may be other states than the real ones, or have other shapes.", "The magnetic cell is twice as large as the crystal's primitive cell. That folds the bands, so the next band can be the same one, brought from another wavevector.", "The remaining notes are on the crystal's structure and ground state.", "The ground state leaves out spin–orbit coupling, which is strong on Ru, and can change or remove the moments, and with them the order and any gap."], "on_the_method": {"known_error": "We have no test on magnets or on bands as narrow as its electrons', whose masses depend strongly on the functional, and whose real carriers often hop as small polarons."}}, "run_times": {"this_property": ["r²SCAN+rVV10 single point with band energies, 7 runs (24 atoms, 60 k-points, spin-polarised): from 80 s (bands at 42 k-points) to 8.4 min (bands at 160 k-points) on 16 vCPUs (Intel Xeon), summing to 27 min.", "BoltzTraP2, band interpolation and Boltzmann transport (24 atoms, 18 bands, 566 irreducible k-points): 6 s on 4 vCPUs (Intel Xeon).", "Together these used 7.3 vCPU-hours."]}}